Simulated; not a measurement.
{"formula": "La6RuAg5", "space_group": "Cmmm", "property": "electric field gradients and quadrupole couplings", "method": {"name": "r²SCAN", "program": "dft", "known_error": "In our tests on 74 crystals, 83 quadrupole couplings of various elements lay typically 10% from the measured ones, and within 25% four times in five, though small ones can be far off."}, "notes": ["The gradients are for atoms at rest. Vzz is the tensor's principal value of largest size. A coupling is the size of eQVzz/h, for the isotope's tabulated quadrupole moment Q (Stone, IAEA, INDC(NDS)-0833, 2021). A site's number counts its element's sites in the structure's order."], "caution": "Some of these results are doubtful; see the notes after them.", "structure": {"cell": {"a": 5.29, "b": 15.972, "c": 7.583}, "sites": [["La", "4k", 0, 0, 0.2288], ["La", "8n", 0, 0.3462, 0.24], ["Ru", "2b", 0.5, 0, 0], ["Ag", "2c", 0.5, 0, 0.5], ["Ag", "4i", 0, 0.1836, 0], ["Ag", "4j", 0, 0.1711, 0.5]], "relaxed_in": "r²SCAN", "starting_structure": "a calculated one from the Alexandria database"}, "values": {"sites": {"La1": {"Vzz_1e21_V_per_m2": 3.52, "asymmetry": 0.98, "isotope": "139La", "quadrupole_coupling_size_MHz": 17.5, "highest_NQR_line_MHz": 3.37}, "La2": {"Vzz_1e21_V_per_m2": -1.66, "asymmetry": 0.18, "Vzz_axis": "at 56° to its shortest bond (to Ru)", "isotope": "139La", "quadrupole_coupling_size_MHz": 8.24, "highest_NQR_line_MHz": 1.76}, "Ru": {"Vzz_1e21_V_per_m2": 1.94, "asymmetry": 0.69, "isotope": "101Ru", "quadrupole_coupling_size_MHz": 21.5, "highest_NQR_line_MHz": 6.0}, "Ag1": {"Vzz_1e21_V_per_m2": -4.6, "asymmetry": 0.48}, "Ag2": {"Vzz_1e21_V_per_m2": 2.11, "asymmetry": 0.38}, "Ag3": {"Vzz_1e21_V_per_m2": 2.41, "asymmetry": 0.6}}}, "ground_state": {"method": "r²SCAN", "program": "dft", "energy_above_hull_meV_per_atom": 34, "magnetic_order": "none"}, "notes_on_the_results": {"notes": ["At La2, a coarser mesh of k-points changes the gradient by 7%.", "At Ru, Ag1, Ag2 and Ag3, a coarser mesh of k-points may change the gradient by up to a quarter, or by 0.04 × 10²¹ V/m² where it is small.", "Where the asymmetry is near 1, Vzz's sign and axis say little."]}, "run_times": {"this_property": ["r²SCAN single point with electric field gradients, 2 runs (12 atoms): 11 s (320 k-points) and 30 s (576 k-points) on 16 vCPUs (AMD EPYC)."]}}